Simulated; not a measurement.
{"compound": "C8H24N4O4Si", "formula": "C8H24N4O4Si", "g_per_mol": 268.4, "smiles": "CN(C)O[Si](ON(C)C)(ON(C)C)ON(C)C", "crystal": "The start is a measured structure (at 150 K, Norbert W. Mitzel et al., 1997, doi:10.1021/ja9640004; COD 4116967). As it's used here, it's in P2_1/c and is made of molecules, with 4 C8H24N4O4Si in a primitive cell.", "method": "Plane-wave PAW DFT in VASP 6.6.1, at 520 eV, without spin–orbit coupling. rev-vdW-DF2 relaxed the crystal, with its cell and in its starting symmetry unless a mode at Γ proved clearly unstable, and the free molecule. r²SCAN-D4, r²SCAN+rVV10 and, in all but the dearest crystals, PBE0-D4 are single points on those structures. The compound is taken to stay this crystal and to evaporate whole: melting, other crystal forms, the loss of a ligand and decomposition weren't calculated, so a value doesn't show that it can be sublimed. Each molecule is in a cube that keeps it over 9 Å from its images, with a dipole correction. The crystal's k-mesh is 2×2×1 for its energies, in a primitive cell of 7.9×10.1×19.1 Å, and repeats over at least 10.5 Å for its relaxation. PBE0's exact exchange is cut off at 7 Å in both phases. No larger or smaller molecule was tried in the vapour. Its vibrations weren't calculated, so it has no vapour pressure, and the crystal's stability is untested.", "known_errors": ["In a check against measurements, rev-vdW-DF2 met our marks for enthalpies and temperatures, but missed our mark for changes between like compounds. They're mostly halides, carbonyls, cyclopentadienyls and β-diketonates, with no amide or alkoxide. Some vibrations, single points and gases' shapes were redone after its first scores.", "On 69 measured crystals the enthalpy's mean error was 13% in rev-vdW-DF2, 13% in r²SCAN-D4, 19% in r²SCAN+rVV10 and 11% in PBE0-D4, with biases of +8%, +3%, +17% and +3%. Part of that is the measurements', as two of one compound differ by 13% on average, in the 39 that have several. In rev-vdW-DF2 the change between 92 like pairs was off by 14 kJ/mol (81% of its mean size), with the right sign in 40 of the 53 changes of 10 kJ/mol or more.", "On 29, the kelvins at which a measured pressure is reached were off by 8%, 12%, 8% and 12%, in that order of methods, and the pressures by a mean 1.0, 1.6, 1.0 and 1.7 powers of ten. For the 16 metal-organics, hypothetical packings included, log10 of the calculated pressure over the measured one averaged +1.2, +1.9, +0.1 and +2.4, and 9 M(acac)3's entropies of sublimation were 12 to 20% too high, which r²SCAN+rVV10's high enthalpies offset.", "Hypothetical packings were off by 24% in 25 enthalpies and 15% in 6 temperatures, in rev-vdW-DF2. The worst temperature, ZrBr4's, was off by -44%.", "A second DFT program, our DFT code, repeated 44 early crystals' static energies on the same structures. It differed by a mean 1.5% in r²SCAN+rVV10, but was always lower in rev-vdW-DF2: by 4 to 7% for compounds with carbon, and by up to 18% for halides.", "In small crystals, 680 eV (six tested) or finer grids (five) moved the static energies by 0.6% at most. Another 3 Å on the least vacuum and the mesh's least repeat (eleven) moved them by up to 0.3%, or 2% in SbI3. A larger cell for the vibrations moved six crystals' entropies by up to 1.6%, and their lowest optical modes by up to 7%, but in 39 whose first cell had forces of over 0.04 eV/Å it moved the entropy by up to 6%, and in 17 of those a low mode by 10 to 58%. ", "For a random 30 early molecules of over 35 atoms, a longer search of the gas's shapes, from another seed, gained at most 0.6 kJ/mol (0.3% of the static energy). "], "spin": {"net_unpaired_electrons": "0", "about": "No other spin of the crystal's own molecule was calculated."}, "sublimation": [{"change": "C8H24N4O4Si, crystal → C8H24N4O4Si, gas", "static_energy_kJ_per_mol": {"rev-vdW-DF2": 110.3, "r²SCAN-D4": 102.0, "r²SCAN+rVV10": 117.8, "PBE0-D4": 92.1, "range": "25.7 kJ/mol, 24% of their mean size"}, "enthalpy_at_298_K_kJ_per_mol_guessed_as_2RT_less": {"rev-vdW-DF2": 105.3, "r²SCAN-D4": 97.0, "r²SCAN+rVV10": 112.8, "PBE0-D4": 87.1, "range": "25.7 kJ/mol, 26% of their mean size"}}], "parts_of_the_first_static_energy_kJ_per_mol": {"parting_the_rigid_molecules_in_rev-vdW-DF2": 118.7, "their_relaxing_in_the_gas_in_rev-vdW-DF2": -8.5, "the_D4_term_of_r²SCAN-D4": 60.0, "the_D4_term_of_PBE0-D4": 98.1}, "in_rev-vdW-DF2": {"mean_bonds_Å": {"measured": {"Si–O": 1.639}, "relaxed_crystal": {"Si–O": 1.663}, "gas": {"Si–O": 1.661}}, "crystal": {"density_g_per_cm3": 1.229, "short_contacts_between_molecules_Å": {"N···H": 2.47, "N···N": 3.15, "C···C": 3.38}, "space_group": "P2_1/c", "hall_symbol": "-P 2ybc", "cell_Å_and_degrees": [7.946, 19.067, 10.731, 90.0, 116.82, 90.0], "fractional_sites": "Si 0.1409 0.6283 0.3544; O 0.0645 0.5777 0.2124; O 0.1906 0.5882 0.5043; O 0.3404 0.6648 0.3718; O 0.9642 0.6829 0.3263; N 0.8857 0.5428 0.1888; N 0.3459 0.5375 0.5307; N 0.2944 0.7042 0.2407; N 0.0184 0.7306 0.4482; C 0.9054 0.4705 0.1534; C 0.7359 0.5788 0.0709; C 0.2763 0.4699 0.5516; C 0.5052 0.5613 0.6583; C 0.3971 0.6694 0.1745; C 0.3631 0.7752 0.2842; C 0.9490 0.7994 0.3882; C 0.9199 0.7054 0.5261; H 0.7774 0.4419 0.1394; H 0.9218 0.4665 0.0563; H 0.0277 0.4464 0.2401; H 0.6013 0.5538 0.0522; H 0.7316 0.6341 0.0983; H 0.7543 0.5751 0.9747; H 0.3866 0.4307 0.5690; H 0.2424 0.4703 0.6411; H 0.1473 0.4563 0.4573; H 0.6191 0.5226 0.6841; H 0.5530 0.6128 0.6402; H 0.4678 0.5652 0.7461; H 0.3689 0.6996 0.0795; H 0.5511 0.6677 0.2429; H 0.3428 0.6157 0.1455; H 0.3318 0.8057 0.1892; H 0.5166 0.7766 0.3551; H 0.2873 0.7985 0.3381; H 0.9830 0.8360 0.4757; H 0.0209 0.8165 0.3268; H 0.7945 0.7995 0.3196; H 0.9483 0.7432 0.6107; H 0.9771 0.6539 0.5713; H 0.7659 0.7009 0.4598"}, "gas": {"C8H24N4O4Si": {"search": "The learned potential OrbMol-v2 relaxed 56 shaken starts, with any groups turned, and no other isomer tried. DFT relaxed the shape that it has in the crystal's start, and the potential's lowest. The second ended lower, by 2.5 kJ/mol.", "dipole_D": 1.57, "structure_Å": "Si -0.284 0.090 -0.276; O 0.290 0.529 -1.773; O -1.771 -0.602 -0.550; O 0.689 -1.009 0.500; O -0.554 1.514 0.528; N 1.686 0.985 -1.606; N -1.447 -1.894 -1.207; N 1.520 -0.473 1.593; N -1.069 1.233 1.889; C 1.682 2.396 -1.973; C 2.458 0.173 -2.537; C -2.133 -1.854 -2.490; C -1.972 -2.923 -0.322; C 2.895 -0.746 1.197; C 1.127 -1.247 2.763; C -0.272 2.081 2.766; C -2.470 1.642 1.863; H 1.043 2.945 -1.270; H 2.713 2.770 -1.887; H 1.317 2.555 -3.008; H 3.509 0.494 -2.480; H 2.386 -0.881 -2.238; H 2.096 0.284 -3.580; H -1.941 -2.808 -3.005; H -3.226 -1.714 -2.372; H -1.719 -1.034 -3.091; H -1.779 -3.901 -0.789; H -1.438 -2.875 0.636; H -3.061 -2.806 -0.150; H 3.551 -0.410 2.014; H 3.070 -1.825 1.007; H 3.121 -0.166 0.293; H 1.748 -0.917 3.610; H 1.268 -2.337 2.610; H 0.072 -1.036 2.986; H -0.372 3.154 2.504; H -0.623 1.924 3.797; H 0.778 1.774 2.685; H -2.881 1.487 2.872; H -3.017 1.009 1.153; H -2.586 2.707 1.579"}}}, "run_times": ["r²SCAN single point on a molecule, to choose its spin, in VASP (41 atoms): 73 s on 16 vCPUs (AMD EPYC).", "rev-vdW-DF2 relaxation of a crystal and its cell in VASP (164 atoms): 1,598 s on 16 vCPUs (AMD EPYC).", "single points on a crystal, up to r²SCAN+rVV10, in VASP (164 atoms): 806 s on 16 vCPUs (AMD EPYC).", "single points on a crystal, up to PBE0, in VASP (164 atoms): 5,247 s on 16 vCPUs (AMD EPYC).", "rev-vdW-DF2 single point on a molecule in its crystal's shape, in VASP (41 atoms): 111 s on 16 vCPUs (AMD EPYC).", "a search of a molecule's shapes, with the learned potential OrbMol-v2 (41 atoms): 152 s on 8 vCPUs (AMD EPYC).", "rev-vdW-DF2 relaxation of a molecule in VASP, 2 runs (41 atoms): 535 to 811 s each on 16 vCPUs (AMD EPYC).", "single points on a molecule, up to r²SCAN+rVV10, in VASP (41 atoms): 494 s on 16 vCPUs (AMD EPYC).", "single points on a molecule, up to PBE0, in VASP (41 atoms): 373 s on 16 vCPUs (AMD EPYC)."]}